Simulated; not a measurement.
{"formula": "Ag2CdSiSe3S", "space_group": "Cm", "property": "point defect", "of": {"defect": "N on Se's site", "site": ["Se", "4b", 0.1157, 0.2221, 0.7178]}, "method": {"name": "HSE06 supercell at one k-point, with the atoms held where r²SCAN+rVV10 left them after a search in PBEsol, and corrected for its size", "program": "VASP 6.6.1, with our DFT code for the band gap and the permittivities, and pydefect 0.10.1 for the correction", "known_error": "Only two deep acceptors' levels were checked, which were 0.06 and 0.13 eV deeper than measured."}, "notes": ["Only the nearest neighbours are listed, so longer bonds may be left out.", "The remaining notes are on the crystal's structure and ground state.", "r²SCAN+rVV10 puts Cu's and Ag's filled d levels too high, so such a compound's gap is typically 0.6 to 1.1 eV too narrow, and can close."], "caution": "Some of these results are doubtful; see the notes after them.", "structure": {"cell": {"a": 8.05, "b": 8.149, "c": 7.134, "beta": 123.69}, "sites": [["Ag", "4b", 0, 0.2303, 0], ["Cd", "2a", 0.5122, 0, 0.4839], ["Si", "2a", 1.0114, 0, 0.4836], ["Se", "2a", 0.6703, 0, 0.2408], ["Se", "4b", 0.1157, 0.2221, 0.7178], ["S", "2a", 0.1257, 0, 0.2758]], "relaxed_in": "r²SCAN+rVV10", "starting_structure": "a calculated one from the Open Quantum Materials Database"}, "values": {"host_band_gap_eV": 1.52, "stable_charges": [0, -1], "transition_levels": [{"charges": "0/-1", "above_valence_band_eV": null, "below_conduction_band_eV": null}]}, "ground_state": {"method": "r²SCAN+rVV10", "program": "our DFT code", "energy_above_hull_meV_per_atom": 43, "magnetic_order": "none"}, "notes_on_the_results": {"notes": ["Charges from +1 to −1 were calculated, in a supercell of 48 atoms whose images lie 10.8 Å apart. There, at one mean-value k-point, away from Γ, VASP relaxed ten defect structures with PBEsol, and then, with r²SCAN+rVV10, the best at each charge that the defect held. A relaxation stops, often at its first step in the second functional, once it is predicted to gain under 4 meV more in the first or 8 meV in the second, and that gain is counted. One that runs out of steps may have up to 50 meV left. The size correction (after Kumagai and Oba) uses a static permittivity of 8.9 to 10.6 by axis. Of two sites it is on the one that is lowest at a charge of −1, by 0.06 eV in PBEsol. Its other charges were started only there, and on another site its levels may differ.", "VASP then ran HSE06 on three of the defect's structures and on the perfect cell, with the atoms held. Those are the states that were stable in r²SCAN or might become so, and the hybrid hasn't tested any other charge. The valence-band top is the perfect cell's highest level, moved by r²SCAN's step from its k-point to the true top, and the gap of 1.5 eV is HSE06's by our DFT code.", "A carrier that is widely spread in r²SCAN isn't shown to be localised in the hybrid. In so small a cell its exchange with itself and the size correction then make its level too deep, so that isn't settled. In our tests such acceptors came out 0.15 to 0.35 eV deeper than measured.", "As the Fermi level rises through the gap, the defect's charge goes from 0 to −1. (0/−1) isn't settled, and came out 0.27 eV above the valence-band top and 1.24 eV below the conduction-band bottom. No positive state was found to be stable in the gap (though the crossing (+1/0) lies only 0.18 eV inside the valence band).", "Counting from the valence-band top, the study from r²SCAN+rVV10's energies, in the same gap, has (0/−1) at 0.14 eV.", "At a charge of −1, it has 1 Si at 1.67 Å, 1 Cd at 2.19 Å and 2 Ag at 2.23 Å, where Se had 1 Si at 2.28 Å, 2 Ag at 2.62 to 2.65 Å and 1 Cd at 2.66 Å, and lies 0.3 Å off the site. At a charge of 0, with one unpaired electron and 50% of the atoms' spin on one N and two Ag, it has 1 Si at 1.69 Å, 2 Ag at 2.19 Å and 1 Cd at 2.25 Å, where Se had 1 Si at 2.28 Å, 2 Ag at 2.62 to 2.65 Å and 1 Cd at 2.66 Å, and lies 0.4 Å off the site, and 2 Ag atoms have moved 0.7 to 0.9 Å towards the defect's site.", "At a charge of +1 at least one starting structure didn't settle, or rearranged the whole cell, and is left out."]}, "run_times": {"this_property": ["Our DFT code, r²SCAN single point, 2 runs (8 atoms): 14 s (60 k-points) and 16 s (200 k-points) on 4 vCPUs.", "Our DFT code, r²SCAN single point with band energies, 3 runs (8 atoms): from 15 s (128 k-points, bands at 10 k-points) to 46 s (128 k-points, bands at 173 k-points) on 4 vCPUs, summing to 81 s.", "Our DFT code, HSE06 single point with band energies (8 atoms, 75 k-points, bands at 2 k-points): 1.7 min on 16 vCPUs (AMD EPYC).", "Our DFT code, r²SCAN DFPT Γ-point phonons, permittivity and Born charges with their ground state (8 atoms, 128 k-points, 432-point k-mesh for the density and further k-points of its own for the field's response): 2.0 min on 16 vCPUs (AMD EPYC).", "pydefect, finite-size charge corrections, 11 runs: 2 to 3 s each on 4 vCPUs (AMD EPYC), summing to 32 s.", "Its runs, timed or not, include those on the perfect crystal, and the semilocal search for the defect's structures."]}}